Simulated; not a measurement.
{"formula": "Sn4GeTe5", "space_group": "I4", "property": "electric field gradients and quadrupole couplings", "method": {"name": "r²SCAN+rVV10", "program": "dft", "known_error": "In our tests on 74 crystals, 83 quadrupole couplings of various elements lay typically 10% from the measured ones, and within 25% four times in five, though small ones can be far off."}, "notes": ["The gradients are for atoms at rest. Vzz is the tensor's principal value of largest size. A coupling is the size of eQVzz/h, for the isotope's tabulated quadrupole moment Q (Stone, IAEA, INDC(NDS)-0833, 2021). A site's number counts its element's sites in the structure's order.", "Spin–orbit coupling is left out, which can move the gradients at and beside Sn and Te. In our tests it moved some heavy elements' by next to nothing, and Bi's in Bi₂Se₃ by over half.", "The remaining notes are on the crystal's structure and ground state.", "The ground state's two gaps alone don't show whether spin–orbit coupling has inverted the bands.", "With spin–orbit coupling a gap in r²SCAN+rVV10 is usually too narrow, unless the bands are inverted, so it needn't be nearer the real one than the gap without."], "caution": "The crystal's structure or ground state is in some doubt; see the notes after the results.", "structure": {"cell": {"a": 9.896, "c": 6.312}, "sites": [["Sn", "8c", 0.0972, 0.3013, 0], ["Ge", "2a", 0, 0, 0.4776], ["Te", "2a", 0, 0, 0.0379], ["Te", "8c", 0.0982, 0.2906, 0.5213]], "relaxed_in": "r²SCAN+rVV10", "starting_structure": "a calculated one from the Alexandria database"}, "values": {"sites": {"Sn": {"Vzz_1e21_V_per_m2": -1.4, "asymmetry": 0.55}, "Ge": {"Vzz_1e21_V_per_m2": -3.27, "asymmetry": 0.0, "Vzz_axis": "along c (towards a neighbouring Te)", "isotope": "73Ge", "quadrupole_coupling_size_MHz": 15.5, "highest_NQR_line_MHz": 2.58}, "Te1": {"Vzz_1e21_V_per_m2": 5.69, "asymmetry": 0.0}, "Te2": {"Vzz_1e21_V_per_m2": 2.14, "asymmetry": 0.45}}}, "ground_state": {"method": "r²SCAN+rVV10", "program": "dft", "energy_above_hull_meV_per_atom": 15, "magnetic_order": "none"}, "notes_on_the_results": {"notes": ["By Löwdin's projections, Ge's p orbital along the axis of Vzz holds 0.73 electrons, and the two across it 0.71 each on average. These counts move charge from anions to cations, so they compare only between sites with like neighbours, and to about 0.03 electron. In our tests an imbalance of under 0.2 electron followed the gradient poorly.", "The remaining notes are on the crystal's structure and ground state.", "In r²SCAN+rVV10, a gap as narrow as this crystal's is often half the real one, or less."]}, "run_times": {"this_property": ["r²SCAN+rVV10 single point with electric field gradients (10 atoms, 160 k-points): 36 s on 4 vCPUs (AMD EPYC).", "r²SCAN+rVV10 single point (10 atoms, 160 k-points): 48 s on 4 vCPUs (AMD EPYC).", "Together these used 5.6 vCPU-minutes."]}}